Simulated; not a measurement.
{"material": "NaPt2", "space_group": "Fd-3m (227)", "method": "Plane-wave PAW DFT in our DFT code, on a perfect, fully ordered crystal, which may really be disordered, or stable only at another pressure or temperature. The main method, r²SCAN, relaxed it at 0 K within its space group, and searched its primitive cell for a lower electronic or magnetic state. Its Fermi surface is in r²SCAN, PBEsol, LAK (the meta-GGA of Lebeda, Aschebrock and Kümmel), HSE06 and r²SCAN with spin–orbit coupling, all from that structure and any moments, with no further search. Spin–orbit coupling is left out unless it's named. The interpolated bands were cut into sheets at a row of energies, for a thermal mean at 295 K, and Chambers's formula was summed over the electrons' semiclassical orbits on them, without magnetic breakdown. Except in any section on phonons, the scattering isn't calculated. Every state is assumed to have either the same mean free path λ or the same relaxation time, whose size then cancels from the weak-field Hall coefficient.", "definitions": "The Hall tensor R is that of E = (R B) × J, and is negative for electrons. Its mean is a third of its trace. The Hall density is 1/|eR|, from that mean, and counts the carriers only for a single round pocket. ρλ is the resistivity times an equal path, and its mean is that of the mean conductivity. The Hall mobility is the size of the mean R over the mean resistivity, so in an anisotropic metal it mixes directions. It's left out where the anisotropy is extreme, or puts it above the mobility for every choice of axes. The ballistic conductance is per area of the named plane. x lies along a, y in the plane of a and b, and z at right angles to both.", "tests": "Our tests, as shares of a Hall tensor's largest component (or of 0.5e-10 m³/C, if that is more), for assumed scattering: in the main method, finer meshes and sheets moved about 4,000 metals' tensors at 0 K by a median 0.3%, about one in 100 by over 10%, and the worst by 56%. Our own sum over the triangles stands in for the orbits where the usual sheets failed, where ρλ differs over tenfold between directions, or where the tensors at 0 and 295 K lie very far apart. In PBEsol, VASP with BoltzTraP2 repeated 131 cells of up to 8 atoms within a median 2.5% for equal paths and 5% for equal times, though a tenth were over about 20% off, and the worst 73%. The finer settings moved the mean transverse magnetoresistance at 100 T nm by a median 0.3% of itself and up to 20%, where it's over 0.001%. HSE06's k-mesh is twice as coarse as the others', and neither it nor the phonons' meshes were tested.", "lab_check": "Our Hall coefficients missed their lab check, which was fixed beforehand for equal paths. In 15 nonmagnetic compounds at room temperature, two of them silicides and none an aluminide, the main method's differed from the measured ones by a median 59%, with one sign wrong, and 5 of 14 elements' signs were wrong too. For equal times the compounds' differed by 57%, with no sign wrong. With the phonons' own scattering they differed by 39%, with no sign wrong, in the 14 that gave a value. Most of the measurements are of films or were read off figures, and three doubtful ones were left out. Other studies of three of our worst misses, which we looked for only afterwards, differ from those used by up to tenfold and lie nearer to ours, so these figures may overstate our errors up to twofold.", "series": ["Crystals in Fd-3m with 4 Pt and 2 X in the primitive cell: Hall coefficients", "Crystals in Fd-3m with 2 Na and 4 X in the primitive cell: Hall coefficients"], "doubts": ["Some of these results are doubtful; see the notes after them."], "with_the_phonons'_scattering": "Its phonons weren't calculated, so its stability is unchecked too.", "Hall_coefficient_at_295_K_for_assumed_scattering_1e-10_m3_C": {"r²SCAN": {"equal_mean_free_paths": 1.79, "equal_relaxation_times": 2.1}, "PBEsol": {"equal_mean_free_paths": 1.76, "equal_relaxation_times": 2.15}, "LAK": {"equal_mean_free_paths": 1.8, "equal_relaxation_times": 2.11}, "HSE06": {"equal_mean_free_paths": 1.87, "equal_relaxation_times": 1.86}, "r²SCAN with spin–orbit coupling": {"equal_mean_free_paths": 1.81, "equal_relaxation_times": 2.86}}, "its_mean_for_equal_paths": {"sign": "All 5 methods with a value have it positive, though they share that assumption.", "range_across_methods_1e-10_m3_C": 0.11, "as_percent_of_their_mean_size": 6.1}, "from_that_mean": {"r²SCAN": {"sign": "as of holes", "Hall_density_1e22_per_cm3": 3.49, "Hall_density_per_atom": 0.615, "Hall_mobility_for_each_nm_of_path_cm2_V_s": 1.37}, "PBEsol": {"sign": "as of holes", "Hall_density_1e22_per_cm3": 3.55, "Hall_density_per_atom": 0.626, "Hall_mobility_for_each_nm_of_path_cm2_V_s": 1.33}, "LAK": {"sign": "as of holes", "Hall_density_1e22_per_cm3": 3.48, "Hall_density_per_atom": 0.613, "Hall_mobility_for_each_nm_of_path_cm2_V_s": 1.37}, "HSE06": {"sign": "as of holes", "Hall_density_1e22_per_cm3": 3.33, "Hall_density_per_atom": 0.588, "Hall_mobility_for_each_nm_of_path_cm2_V_s": 1.43}, "r²SCAN with spin–orbit coupling": {"sign": "as of holes", "Hall_density_1e22_per_cm3": 3.44, "Hall_density_per_atom": 0.607, "Hall_mobility_for_each_nm_of_path_cm2_V_s": 1.31}}, "by_band_in_r²SCAN_for_equal_paths": {"about": "The bands near the Fermi level, upwards in energy, but for those with next to no part. Two that a screw axis sticks together on a face of the zone count as one.", "bands": [{"percent_of_the_conductivity": 8.8, "part_of_the_mean_Hall_coefficient_1e-10_m3_C": 0.651}, {"percent_of_the_conductivity": 18.5, "part_of_the_mean_Hall_coefficient_1e-10_m3_C": 1.05}, {"percent_of_the_conductivity": 29.0, "part_of_the_mean_Hall_coefficient_1e-10_m3_C": 1.2}, {"percent_of_the_conductivity": 43.8, "part_of_the_mean_Hall_coefficient_1e-10_m3_C": -1.1}]}, "magnetoresistance": {"about": "The rise of the resistivity in a field, in % and to no finer than 0.001, for equal paths. It depends only on the field times the path. A mean is over fields and currents along x, y and z. These values have no lab check.", "transverse_mean": {"r²SCAN": {"100 T nm": 1.5, "1000 T nm": 37.0}, "PBEsol": {"100 T nm": 1.5, "1000 T nm": 37.0}, "LAK": {"100 T nm": 1.5, "1000 T nm": 37.0}, "HSE06": {"100 T nm": 1.4, "1000 T nm": 36.0}, "r²SCAN with spin–orbit coupling": {"100 T nm": 0.91, "1000 T nm": 31.0}}, "longitudinal_mean": {"r²SCAN": {"100 T nm": 0.68, "1000 T nm": 14.0}, "PBEsol": {"100 T nm": 0.65, "1000 T nm": 13.0}, "LAK": {"100 T nm": 0.67, "1000 T nm": 13.0}, "HSE06": {"100 T nm": 0.69, "1000 T nm": 13.0}, "r²SCAN with spin–orbit coupling": {"100 T nm": 0.46, "1000 T nm": 12.0}}}, "Fermi_surface": {"r²SCAN": {"rho_lambda_1e-16_ohm_m2": 13.1, "mean_speed_1e5_m_s": 8.18, "ballistic_conductance_1e15_S_m2": {"(001)": 0.576, "(110)": 0.573, "(111)": 0.527}}, "PBEsol": {"rho_lambda_1e-16_ohm_m2": 13.2, "mean_speed_1e5_m_s": 7.63, "ballistic_conductance_1e15_S_m2": {"(001)": 0.574, "(110)": 0.568, "(111)": 0.524}}, "LAK": {"rho_lambda_1e-16_ohm_m2": 13.1, "mean_speed_1e5_m_s": 8.35, "ballistic_conductance_1e15_S_m2": {"(001)": 0.576, "(110)": 0.572, "(111)": 0.526}}, "HSE06": {"rho_lambda_1e-16_ohm_m2": 13.1, "mean_speed_1e5_m_s": 9.57, "ballistic_conductance_1e15_S_m2": {"(001)": 0.573, "(110)": 0.572, "(111)": 0.526}}, "r²SCAN with spin–orbit coupling": {"rho_lambda_1e-16_ohm_m2": 13.9, "mean_speed_1e5_m_s": 6.58, "ballistic_conductance_1e15_S_m2": {"(001)": 0.544, "(110)": 0.542, "(111)": 0.52}}}, "at_0_K": {"Hall_coefficient_1e-10_m3_C": {"r²SCAN": {"equal_mean_free_paths": 1.79, "equal_relaxation_times": 2.09}}, "largest_change_of_a_component_with_finer_meshes_and_sheets_in_r²SCAN": {"equal_mean_free_paths": {"1e-10_m3_C": 0.002, "percent_of_the_largest_component": 0.1}, "equal_relaxation_times": {"1e-10_m3_C": 0.005, "percent_of_the_largest_component": 0.2}}}, "copper_calculated_likewise": {"Hall_coefficient_at_295_K_1e-10_m3_C": {"with_the_phonons'_scattering": {"r²SCAN": -0.399, "PBEsol": -0.389, "RPBE": -0.477}, "equal_mean_free_paths": {"r²SCAN": -0.357, "PBEsol": -0.358, "LAK": -0.35, "HSE06": -0.375}, "equal_relaxation_times": {"r²SCAN": -0.452, "PBEsol": -0.453, "LAK": -0.444, "HSE06": -0.472}}, "transverse_magnetoresistance_at_100_T_nm_percent": {"r²SCAN": 0.027, "PBEsol": 0.027, "LAK": 0.027, "HSE06": 0.028}}, "structure_in_r²SCAN": {"conventional_cell": {"lengths_A": [7.5074, 7.5074, 7.5074], "angles_deg": [90.0, 90.0, 90.0]}, "primitive_vectors_A": [[0.0, 3.7537, 3.7537], [3.7537, 0.0, 3.7537], [3.7537, 3.7537, 0.0]], "fractional_sites": [["Na", 0.75, 0.75, 0.75], ["Na", 0.5, 0.5, 0.5], ["Pt", 0.125, 0.125, 0.125], ["Pt", 0.125, 0.125, 0.625], ["Pt", 0.125, 0.625, 0.125], ["Pt", 0.625, 0.125, 0.125]]}, "notes_on_the_results": {"doubts": ["In HSE06 the program warned of a possible lower state, with a gap or unpaired spins, though true metals can get that warning too. None was searched for."]}, "run_times": ["r²SCAN relaxation of the crystal, with a search for lower electronic states, in our DFT code (6 atoms): 43 s on 32 vCPUs (AMD EPYC).", "r²SCAN Fermi sheets at 295 K, with their orbits in a magnetic field, in our DFT code (6 atoms): 282 s on 16 vCPUs (Intel Xeon).", "r²SCAN Fermi sheets at 0 K, with their orbits in a magnetic field, in our DFT code, 2 runs (6 atoms): 20 to 112 s each on 16 vCPUs (Intel Xeon).", "PBEsol Fermi sheets at 295 K, with their orbits in a magnetic field, in our DFT code (6 atoms): 81 s on 16 vCPUs (Intel Xeon).", "LAK Fermi sheets at 295 K, with their orbits in a magnetic field, in our DFT code (6 atoms): 149 s on 16 vCPUs (Intel Xeon).", "HSE06 Fermi sheets at 295 K, with their orbits in a magnetic field, in our DFT code (6 atoms): 108 s on 16 vCPUs (Intel Xeon).", "r²SCAN with spin–orbit coupling Fermi sheets at 295 K, with their orbits in a magnetic field, in our DFT code (6 atoms): 77 s on 16 vCPUs (Intel Xeon)."]}